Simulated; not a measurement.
{"formula": "Ag2Ga5", "space_group": "R-3m", "property": "optical response and colour of a metal", "method": {"name": "r²SCAN", "program": "dft", "known_error": "In our tests on 21 metals, its reflectance near 633 nm missed the measured one by 4 percentage points in the median, but by 19 to 28 in copper, TiN and AuAl₂, and in an earlier test by 38 in VN."}, "notes": ["The spectrum is that of independent particles, without local fields or spin–orbit coupling. The free electrons' damping isn't calculated, but taken as 0.1 eV. The transitions between bands are smeared by 0.1 eV, and their lifetimes, which would smooth peaks and dips, are left out.", "A reflectance is a flat surface's at normal incidence, and the colour is that of its mirror reflection in daylight. They and ε are means over polarisations. The film is free-standing and has that mean ε, and the sunlight is AM1.5G. The sphere is far smaller than the wavelength, and a value for a range is a mean over photon energy.", "r²SCAN puts the filled d bands of Ag too high, so any transitions from them begin too low, in a true metal by some tenths of an eV.", "The lowest plasmon is taken as the first energy at which ε₁ rises through zero with an ε₂ under 2, or under 5 if that zero is sharp. The strongest peak of energy loss can lie far higher. Over 8 eV ε₁ often grazes zero, so the plasmon can be many eV wide, and another zero could have counted. Its energy hasn't been tested against measurement."], "values": {"unscreened_plasma_energy_of_free_electrons_eV": 8.41, "least_unscreened_plasma_energy_over_polarisations_eV": 7.15, "polarisation_of_plasmon_and_onset": "across c", "lowest_plasmon_eV": 12.34, "interband_onset_eV": null, "reflectance_percent": {"450 nm": 85, "550 nm": 87, "633 nm": 85, "650 nm": 86}, "permittivity_at_633_nm": {"ε1": -38, "ε2": 24}, "interband_ε2": {"0.5 eV": 174, "0.75 eV": 133, "1 eV": 76, "1.25 eV": 51, "1.5 eV": 38, "2 eV": 22, "3 eV": 7.7, "5 eV": 2.0}, "plasmonic_quality_−ε1/ε2_at_633_nm": 1.6, "colour_CIELAB": {"L*": 94, "a*": -1, "b*": 1, "C*": 1}, "sunlight_absorbed_by_an_opaque_piece_percent": 13, "daylight_through_a_10_nm_film_percent": 12, "width_of_hyperbolic_range_eV": 0.0, "absorption_of_a_small_sphere_in_water_um2_per_um3": {"400 to 700 nm": 4.6, "700 to 1350 nm": 1.1}, "mean_interband_ε2_from_800_to_2500_nm": 89}, "structure": {"cell": {"a": 4.737, "c": 19.309}, "sites": [["Ag", "6c", 0, 0, 0.1406], ["Ga", "3a", 0, 0, 0], ["Ga", "6c", 0, 0, 0.283], ["Ga", "6c", 0, 0, 0.4269]], "relaxed_in": "r²SCAN", "starting_structure": "a calculated one from the Alexandria database"}, "ground_state": {"method": "r²SCAN", "program": "dft", "energy_above_hull_meV_per_atom": 168, "magnetic_order": "none"}, "notes_on_the_results": {"notes": ["The free electrons' plasma energy is 8.41 eV (9.0 across c and 7.1 along c). The plasmon is given for light polarised across c, where the crystal conducts best. With the transitions between bands, the lowest plasmon lies at 12.34 eV, where that polarisation's ε₁ rises through zero and ε₂, with the free electrons' part, is 0.44.", "For light polarised across c, the ε₂ of the transitions between bands is already over 1 at 0.3 eV, the lowest energy that is looked at, so no onset is given. A clear window, in which it stays under 1 just above the plasmon, is looked for only where the plasmon lies under 5 eV.", "At 633 nm, depending on the polarisation, it reflects 87% across c and 81% along c, a contrast of 7 points by the unrounded values.", "The absorption of a small sphere of it in water has no strong, clear peak between 0.5 and 5 eV, but rises to 112 μm² per μm³ by 5 eV. The sphere's plasmon needs ε₁ near −3.5 and a small ε₂.", "The remaining notes are on the crystal's structure and ground state.", "Another structure of this formula, one from Alexandria in space group C2/m, lies 43 meV per atom below the crystal."]}, "run_times": {"this_property": ["r²SCAN single point with independent-particle optics (7 atoms, 500 k-points, 91 bands, k·p interpolation between the k-points): 79 s on 4 vCPUs (Intel Xeon)."]}}